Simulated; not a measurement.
{"subject": "A step of wet etching: the Si–N bond of Si(OH)₃–NHSiH₃, attacked in water by HF₂⁻ with NH₄⁺, with 3 further water molecules", "context": "The cluster is a free molecule that stands for one site of silicon nitride, with no lattice to hold it. The etchant is met in buffered HF. Clusters and etchants are crossed systematically, so this needn't be a workable etch, and one step's rate isn't a film's etch rate.", "cluster_smiles": "O[Si:1](O)(O)[NH:2][SiH3]", "etchant_smiles": "[F-:3].F.[NH4+]", "numbered_atoms": "1 is the centre, 2 leaves it, and 3 or an atom like it attacks. Protons on N, O, S and halogens are free to move, so the names are of the starting forms.", "total_charge": 0, "method": {"search": "A learned potential (OrbMol-v2), with a correction for the solvent that we fitted to DFT, searched at random for the complexes, intermediates and saddles, with protons passing directly or by way of the other molecules. It kept only paths on which the named etchant breaks the named bond, though a water may bind the centre too, and which leave the cluster's other bonds whole. So an attack by another of the molecules, on another bond or on a capping group may be faster. Most of that search ran on a quicker network that we taught to copy the potential, which then refined the lowest. All structures are closed shells, so no path by way of radicals, or of the solid's own electrons and holes, was searched.", "structures_and_vibrations": "B3LYP-D4 in PySCF, in a C-PCM continuum of water with SMD's radii (but at least 2 Å for metals), then converged the lowest candidates, followed each saddle downhill to both its ends by relaxations in short steps, and gave the vibrations, by differences of its forces. Its basis is def2-SVP on H to F, and def2-TZVP on heavier atoms without the main groups' f functions, with diffuse functions on N, chalcogens and halogens. Every structure, vibration and energy here is from DFT or beyond. ", "energies": "Final energies are single points by PySCF, in the def2-TZVPD basis with density fitting, in SMD's continuum of water at 25 °C, with SMD18's radii for Br and I and at least 2 Å for each metal. Elements past Kr have def2's scalar-relativistic core potentials, and there is no other relativity, no spin–orbit coupling and no counterpoise correction. The second continuum is C-PCM, with 1.2 times the van der Waals radii (1.32 Å for H, and at least 2.4 Å for metals) and no surface tensions. The values in a vacuum are on the same structures. There most ions with two or more negative charges don't bind their last electrons, which only the basis holds in. CCSD(T) is a composite estimate of its basis limit in a vacuum, with ωB97M-V's solvation energy added: Hartree–Fock in quadruple zeta, MP2's correlation extrapolated from triple and quadruple zeta (both by PySCF), and Psi4's DLPNO-CCSD(T) less its local MP2 in triple zeta, with its normal cut-offs, but for a tight one on pairs and looser ones on triples. The bases are jun-cc-pV(n+d)Z for H, B to F and Al to Cl, cc-pwCVnZ for the d block, and aug-cc-pwCVnZ less its highest diffuse shell for the heavier p block, with core potentials from Cu on. The d block's outer cores and the heavier p block's d shells are correlated, and other cores are frozen. On 14 small reactions of ours, the local approximation was 0.014 eV (0.6% of their mean size) from canonical CCSD(T) on average, and at most 0.04 eV (3%), and bound every complex a little too weakly.", "charges_and_bond_orders": "Charges, Wiberg's bond orders (both in intrinsic atomic orbitals) and frontier levels are ωB97M-V's in SMD. Atoms are numbered by their lines in that point's own structure, and angles are in degrees.", "free_energies": "A free energy adds to each method's energy the zero-point and thermal terms of a rigid rotor and harmonic oscillator, with Grimme's free-rotor entropy for soft modes, at 1 mol/L. Each state is the lowest arrangement that was found for it, with no symmetry number or entropy of conformers, so values are for one bond. Changes of conformer and of hydrogen bonds, the moves of protons away from an intermediate's centre or within the reactants' and products' complexes, and a metal's uptake of water are all taken to be fast.", "barriers_and_rates": "The barrier is the largest rise in free energy along the path, from the separate reactants, their complex, or any intermediate that is reached before that rise's top. B3LYP-D4, with estimated thermal terms, judges which minima off the path are so reached. But where such a minimum seemed deep enough to raise the barrier, and its way in lay within about 30 kJ/mol of that top, ωB97M-V at 25 °C settles it for all methods. Every method's barrier is along the path that is lowest by ωB97M-V, which needn't be its own lowest. Rates are Eyring's, with no tunnelling or recrossing. The continuum is that of pure water at 25 °C at every temperature, which is a rough stand-in for a hot or concentrated bath, and its own entropy is counted in the energy. Bringing molecules together costs a gas's entropy here, so a barrier from the separate reactants probably grows too fast with temperature, by roughly 15 kJ/mol in 100 K, and these rates give no reliable activation energy."}, "known_errors": "These calculations missed their check against measurements, in every method. On 31 measured rates of molecules in water, ωB97M-V's barriers are 13 kJ/mol (17%) off on average, which is over a hundredfold in rate. It orders 49 of 53 clearly different pairs of molecules' rates rightly, but its differences are about as far off as the measured ones are large. Against 19 etch rates of Si, Ge and their compounds, each taken as one site's barrier, it's 27 kJ/mol (30%) off, and orders only 16 of 21 clear pairs rightly, so it doesn't predict selectivities. Its 22 activation energies are 30 kJ/mol (51%) too low on average. No molecule tested an oxidation, fluoride's attack on Si, or any bond of Si or Ge but Si–O, and nothing tested HfO₂, ZrO₂, a low-k film or any III–V compound but AlN. For Si–N bonds, ωB97M-V's barriers are 38 kJ/mol (40%) too low on average against six etch rates of silicon nitride, and they wrongly make it faster than silica in dilute HF. In our own tests, three new searches in place of the one, with an earlier and less thorough way of following them up, moved 102 barriers by 4 kJ/mol (6%) on average, 13 of them by over 10, and by at most 26. Converging and vibrating the structures again in a triple-zeta basis on every atom moved 21 smaller cases' barriers by 1.2 kJ/mol (1.4%) on average, and by at most 4. The forces leave out the grid's response. Adding it, on a finer grid, moved 34 structures' free energies by 0.3 kJ/mol on average (0.4% of a typical barrier), and by at most 3.", "separate_reactants": {"about": "The zero of every level is the cluster alone at 1 mol/L, and the etchant together with its waters at 1 mol/L, each in the continuum. That leaves out the coming together of HF₂⁻ and NH₄⁺ from a dilute bath, whose free energy is +11 kJ/mol by ωB97M-V at 1 mol/L, from three waters round each.", "cluster": {"centre": "Si2", "centre's_charge": 1.91, "centre's_neighbours": [{"atoms": "Si2–N5", "group": "NH(Si), which leaves", "length_ang": 1.702, "bond_order": 0.78, "charge": -1.22, "hydrogen_bonds_accepted": 0}, {"atoms": "Si2–O1", "group": "OH", "length_ang": 1.643, "bond_order": 0.74, "charge": -0.91, "hydrogen_bonds_accepted": 0, "angle_from_the_leaving_atom": 114}, {"atoms": "Si2–O3", "group": "OH", "length_ang": 1.643, "bond_order": 0.74, "charge": -0.91, "hydrogen_bonds_accepted": 0, "angle_from_the_leaving_atom": 103}, {"atoms": "Si2–O4", "group": "OH", "length_ang": 1.643, "bond_order": 0.74, "charge": -0.91, "hydrogen_bonds_accepted": 0, "angle_from_the_leaving_atom": 115}], "highest_filled_eV": -9.897, "lowest_empty_eV": 0.642}, "etchant_with_its_waters": {"molecules": "HF₂⁻ + NH₄⁺ + 3 H₂O", "highest_filled_eV": -11.541}}, "mechanism": "associative: the centre takes a new group, and the bond breaks afterwards", "lowest_path_found": [{"point": "the reactants' complex", "molecules": "Si₂H₇NO₃ + HF₂⁻ + NH₄⁺ + 3 H₂O", "free_energy_at_25_C_kJ_per_mol": {"ωB97M-V": 8.4, "PBE0-D3(BJ)": 3.5, "r²SCAN-D4": 1.4, "LC-ωPBE-D3(BJ)": 10.7, "ωB97M-V in C-PCM": 7.8}, "energy_without_thermal_terms_by_ωB97M-V_kJ_per_mol": -54.0, "centre": "Si2", "centre's_charge": 1.88, "centre's_neighbours": [{"atoms": "Si2–N5", "group": "NH(Si), which leaves", "length_ang": 1.704, "bond_order": 0.78, "charge": -1.21, "hydrogen_bonds_accepted": 0}, {"atoms": "Si2–O1", "group": "OH", "length_ang": 1.647, "bond_order": 0.72, "charge": -0.92, "hydrogen_bonds_accepted": 1, "angle_from_the_leaving_atom": 108}, {"atoms": "Si2–O3", "group": "OH", "length_ang": 1.641, "bond_order": 0.76, "charge": -0.94, "hydrogen_bonds_accepted": 0, "angle_from_the_leaving_atom": 109}, {"atoms": "Si2–O4", "group": "OH", "length_ang": 1.642, "bond_order": 0.76, "charge": -0.94, "hydrogen_bonds_accepted": 0, "angle_from_the_leaving_atom": 110}]}, {"point": "saddle 1", "what": "Between the two ends of its descents, Si2–F7 forms.", "unstable_mode_per_cm": "121i", "that_mode_mostly_changes": ["Si2–F7"], "free_energy_at_25_C_kJ_per_mol": {"ωB97M-V": 47.5, "PBE0-D3(BJ)": 52.5, "r²SCAN-D4": 47.1, "LC-ωPBE-D3(BJ)": 54.0, "ωB97M-V in C-PCM": 46.5}, "energy_without_thermal_terms_by_ωB97M-V_kJ_per_mol": -20.5, "centre": "Si2", "centre's_charge": 1.87, "centre's_neighbours": [{"atoms": "Si2–N5", "group": "NH(Si), which leaves", "length_ang": 1.711, "bond_order": 0.78, "charge": -1.19, "hydrogen_bonds_accepted": 0}, {"atoms": "Si2–O1", "group": "OH", "length_ang": 1.666, "bond_order": 0.7, "charge": -0.89, "hydrogen_bonds_accepted": 1, "angle_from_the_leaving_atom": 118}, {"atoms": "Si2–O3", "group": "OH", "length_ang": 1.687, "bond_order": 0.65, "charge": -0.89, "hydrogen_bonds_accepted": 1, "angle_from_the_leaving_atom": 103}, {"atoms": "Si2–O4", "group": "OH", "length_ang": 1.666, "bond_order": 0.7, "charge": -0.88, "hydrogen_bonds_accepted": 1, "angle_from_the_leaving_atom": 118}, {"atoms": "Si2–F7", "group": "F", "length_ang": 2.195, "bond_order": 0.2, "charge": -0.62, "hydrogen_bonds_accepted": 1, "angle_from_the_leaving_atom": 81}]}, {"point": "intermediate 1", "what": "an adduct", "molecules": "Si₂H₇NO₃F⁻ + HF + NH₄⁺ + 3 H₂O", "free_energy_at_25_C_kJ_per_mol": {"ωB97M-V": 27.0, "PBE0-D3(BJ)": 31.2, "r²SCAN-D4": 22.7, "LC-ωPBE-D3(BJ)": 32.3, "ωB97M-V in C-PCM": 26.9}, "energy_without_thermal_terms_by_ωB97M-V_kJ_per_mol": -41.4, "centre": "Si2", "centre's_charge": 1.85, "centre's_neighbours": [{"atoms": "Si2–N5", "group": "NH(Si), which leaves", "length_ang": 1.73, "bond_order": 0.76, "charge": -1.19, "hydrogen_bonds_accepted": 0}, {"atoms": "Si2–O1", "group": "OH", "length_ang": 1.681, "bond_order": 0.68, "charge": -0.91, "hydrogen_bonds_accepted": 1, "angle_from_the_leaving_atom": 120}, {"atoms": "Si2–O3", "group": "OH", "length_ang": 1.805, "bond_order": 0.49, "charge": -0.81, "hydrogen_bonds_accepted": 1, "angle_from_the_leaving_atom": 93}, {"atoms": "Si2–O4", "group": "OH", "length_ang": 1.678, "bond_order": 0.7, "charge": -0.92, "hydrogen_bonds_accepted": 0, "angle_from_the_leaving_atom": 123}, {"atoms": "Si2–F7", "group": "F", "length_ang": 1.781, "bond_order": 0.43, "charge": -0.61, "hydrogen_bonds_accepted": 1, "angle_from_the_leaving_atom": 88}]}, {"point": "saddle 2", "what": "Between the two ends of its descents, H29 moves from O12 to N5.", "unstable_mode_per_cm": "937i", "that_mode_mostly_changes": ["N5–H29", "O12–H29"], "free_energy_at_25_C_kJ_per_mol": {"ωB97M-V": 45.5, "PBE0-D3(BJ)": 40.4, "r²SCAN-D4": 30.1, "LC-ωPBE-D3(BJ)": 43.0, "ωB97M-V in C-PCM": 52.3}, "energy_without_thermal_terms_by_ωB97M-V_kJ_per_mol": -28.7, "centre": "Si2", "centre's_charge": 1.88, "centre's_neighbours": [{"atoms": "Si2–N5", "group": "NH(Si), which leaves", "length_ang": 1.809, "bond_order": 0.6, "charge": -1.08, "hydrogen_bonds_accepted": 1}, {"atoms": "Si2–O1", "group": "OH", "length_ang": 1.754, "bond_order": 0.55, "charge": -0.9, "hydrogen_bonds_accepted": 1, "angle_from_the_leaving_atom": 87}, {"atoms": "Si2–O3", "group": "OH", "length_ang": 1.688, "bond_order": 0.68, "charge": -0.87, "hydrogen_bonds_accepted": 1, "angle_from_the_leaving_atom": 120}, {"atoms": "Si2–O4", "group": "OH", "length_ang": 1.671, "bond_order": 0.72, "charge": -0.91, "hydrogen_bonds_accepted": 0, "angle_from_the_leaving_atom": 120}, {"atoms": "Si2–F7", "group": "F", "length_ang": 1.743, "bond_order": 0.47, "charge": -0.63, "hydrogen_bonds_accepted": 1, "angle_from_the_leaving_atom": 88}], "other_changing_bonds": [{"atoms": "N5–H29", "length_ang": 1.328, "bond_order": 0.39}, {"atoms": "O12–H29", "length_ang": 1.194, "bond_order": 0.44}]}, {"point": "intermediate 2", "what": "an adduct", "molecules": "Si₂H₈NO₃F + F⁻ + NH₄⁺ + 3 H₂O", "free_energy_at_25_C_kJ_per_mol": {"ωB97M-V": 0.5, "PBE0-D3(BJ)": 3.9, "r²SCAN-D4": -5.5, "LC-ωPBE-D3(BJ)": 3.7, "ωB97M-V in C-PCM": 3.2}, "energy_without_thermal_terms_by_ωB97M-V_kJ_per_mol": -81.6, "centre": "Si2", "centre's_charge": 1.89, "centre's_neighbours": [{"atoms": "Si2–N5", "group": "NH₂(Si), which leaves", "length_ang": 2.059, "bond_order": 0.37, "charge": -0.94, "hydrogen_bonds_accepted": 0}, {"atoms": "Si2–O1", "group": "OH", "length_ang": 1.658, "bond_order": 0.73, "charge": -0.92, "hydrogen_bonds_accepted": 1, "angle_from_the_leaving_atom": 90}, {"atoms": "Si2–O3", "group": "OH", "length_ang": 1.67, "bond_order": 0.71, "charge": -0.91, "hydrogen_bonds_accepted": 0, "angle_from_the_leaving_atom": 83}, {"atoms": "Si2–O4", "group": "OH", "length_ang": 1.661, "bond_order": 0.7, "charge": -0.91, "hydrogen_bonds_accepted": 1, "angle_from_the_leaving_atom": 90}, {"atoms": "Si2–F7", "group": "F", "length_ang": 1.69, "bond_order": 0.52, "charge": -0.64, "hydrogen_bonds_accepted": 0, "angle_from_the_leaving_atom": 175}]}, {"point": "saddle 3", "what": "Between the two ends of its descents, Si2–N5 breaks.", "unstable_mode_per_cm": "97i", "that_mode_mostly_changes": ["Si2–N5"], "free_energy_at_25_C_kJ_per_mol": {"ωB97M-V": -4.7, "PBE0-D3(BJ)": -0.8, "r²SCAN-D4": -12.4, "LC-ωPBE-D3(BJ)": 2.3, "ωB97M-V in C-PCM": -4.4}, "energy_without_thermal_terms_by_ωB97M-V_kJ_per_mol": -67.5, "note": "By ωB97M-V, with the thermal terms, it lies under a neighbouring minimum, and so is no barrier from that side.", "centre": "Si2", "centre's_charge": 1.97, "centre's_neighbours": [{"atoms": "Si2–N5", "group": "NH₂(Si), which leaves", "length_ang": 2.942, "bond_order": 0.07, "charge": -1.01, "hydrogen_bonds_accepted": 0}, {"atoms": "Si2–O1", "group": "OH", "length_ang": 1.615, "bond_order": 0.8, "charge": -0.93, "hydrogen_bonds_accepted": 0, "angle_from_the_leaving_atom": 80}, {"atoms": "Si2–O3", "group": "OH", "length_ang": 1.637, "bond_order": 0.74, "charge": -0.91, "hydrogen_bonds_accepted": 0, "angle_from_the_leaving_atom": 74}, {"atoms": "Si2–O4", "group": "OH", "length_ang": 1.624, "bond_order": 0.76, "charge": -0.91, "hydrogen_bonds_accepted": 1, "angle_from_the_leaving_atom": 79}, {"atoms": "Si2–F7", "group": "F", "length_ang": 1.63, "bond_order": 0.59, "charge": -0.6, "hydrogen_bonds_accepted": 0, "angle_from_the_leaving_atom": 177}]}, {"point": "the products' complex", "molecules": "SiH₃O₃F + SiH₅N + F⁻ + NH₄⁺ + 3 H₂O", "free_energy_at_25_C_kJ_per_mol": {"ωB97M-V": -23.6, "PBE0-D3(BJ)": -29.2, "r²SCAN-D4": -36.9, "LC-ωPBE-D3(BJ)": -19.3, "ωB97M-V in C-PCM": -23.7}, "energy_without_thermal_terms_by_ωB97M-V_kJ_per_mol": -91.0, "centre": "Si2", "centre's_charge": 1.99, "centre's_neighbours": [{"atoms": "Si2–N5", "group": "NH₂(Si), which leaves", "length_ang": 3.539, "bond_order": 0, "charge": -0.99, "hydrogen_bonds_accepted": 1}, {"atoms": "Si2–O1", "group": "OH", "length_ang": 1.627, "bond_order": 0.76, "charge": -0.94, "hydrogen_bonds_accepted": 1}, {"atoms": "Si2–O3", "group": "OH", "length_ang": 1.622, "bond_order": 0.79, "charge": -0.94, "hydrogen_bonds_accepted": 0}, {"atoms": "Si2–O4", "group": "OH", "length_ang": 1.631, "bond_order": 0.75, "charge": -0.92, "hydrogen_bonds_accepted": 1}, {"atoms": "Si2–F7", "group": "F", "length_ang": 1.606, "bond_order": 0.63, "charge": -0.59, "hydrogen_bonds_accepted": 0}]}], "barrier": {"at_25_C_kJ_per_mol": {"ωB97M-V": 47.5, "PBE0-D3(BJ)": 52.5, "r²SCAN-D4": 47.1, "LC-ωPBE-D3(BJ)": 54.0, "ωB97M-V in C-PCM": 52.3}, "range_over_the_methods_kJ_per_mol": 6.9, "that_range_as_percent_of_ωB97M-V's_barrier": 15, "by_ωB97M-V_it_runs": "from the separate reactants to saddle 1", "its_parts_by_ωB97M-V_kJ_per_mol": {"energy_in_a_vacuum": -56.9, "the_continuum": 36.4, "zero_point_energy": 12.7, "thermal_enthalpy": -1.7, "minus_T_times_entropy": 57.0}, "the_same_rise_by_the_structures'_B3LYP-D4_kJ_per_mol": 55.9}, "rates": [{"celsius": 25, "barrier_by_ωB97M-V_kJ_per_mol": 47.5, "log10_of_the_rate_per_second_with_1_mol_per_L_of_etchant_with_its_parts_together": {"ωB97M-V": 4.5, "PBE0-D3(BJ)": 3.6, "r²SCAN-D4": 4.5, "LC-ωPBE-D3(BJ)": 3.3, "ωB97M-V in C-PCM": 3.6}}, {"celsius": 80, "barrier_by_ωB97M-V_kJ_per_mol": 58.3, "log10_of_the_rate_per_second_with_1_mol_per_L_of_etchant_with_its_parts_together": {"ωB97M-V": 4.2, "PBE0-D3(BJ)": 3.5, "r²SCAN-D4": 4.3, "LC-ωPBE-D3(BJ)": 3.3, "ωB97M-V in C-PCM": 3.3}}], "another_path": {"mechanism": "associative: the centre takes a new group, and the bond breaks afterwards", "points": ["the reactants' complex", {"point": "saddle 4", "what": "Between the two ends of its descents, Si2–F8 forms.", "unstable_mode_per_cm": "145i", "that_mode_mostly_changes": ["Si2–F8"], "free_energy_at_25_C_kJ_per_mol": {"ωB97M-V": 60.4, "PBE0-D3(BJ)": 59.8, "r²SCAN-D4": 49.6, "LC-ωPBE-D3(BJ)": 63.3, "ωB97M-V in C-PCM": 64.1}, "energy_without_thermal_terms_by_ωB97M-V_kJ_per_mol": -22.8, "centre": "Si2", "centre's_charge": 1.89, "centre's_neighbours": [{"atoms": "Si2–N5", "group": "NH₂(Si), which leaves", "length_ang": 1.877, "bond_order": 0.5, "charge": -0.95, "hydrogen_bonds_accepted": 0}, {"atoms": "Si2–O1", "group": "OH", "length_ang": 1.634, "bond_order": 0.78, "charge": -0.91, "hydrogen_bonds_accepted": 0, "angle_from_the_leaving_atom": 96}, {"atoms": "Si2–O3", "group": "OH", "length_ang": 1.609, "bond_order": 0.81, "charge": -0.94, "hydrogen_bonds_accepted": 0, "angle_from_the_leaving_atom": 99}, {"atoms": "Si2–O4", "group": "OH", "length_ang": 1.625, "bond_order": 0.78, "charge": -0.91, "hydrogen_bonds_accepted": 1, "angle_from_the_leaving_atom": 97}, {"atoms": "Si2–F8", "group": "F", "length_ang": 2.442, "bond_order": 0.15, "charge": -0.7, "hydrogen_bonds_accepted": 2, "angle_from_the_leaving_atom": 171}]}, "intermediate 2", "saddle 3", "the products' complex"], "barrier_at_25_C_kJ_per_mol": {"ωB97M-V": 60.4, "PBE0-D3(BJ)": 59.8, "r²SCAN-D4": 49.6, "LC-ωPBE-D3(BJ)": 63.3, "ωB97M-V in C-PCM": 64.1}}, "net_reaction": {"about": "That bond's reaction with the neutral reagent, between separate molecules in the continuum with no explicit water, each at 1 mol/L but for water, which is pure. Against eight measured equilibria, ωB97M-V's net reactions are 28 kJ/mol (109%) too favourable for the four in which HF replaces a borate's OH, and 6 (47%) off on average for the rest. Against the NBS tables (Wagman et al., J. Phys. Chem. Ref. Data 11, Suppl. 2, 1982), ωB97M-V in SMD hydrates a lone HF 14 kJ/mol (43%) too weakly, and a water 4 kJ/mol (16%) too strongly, which by itself makes the side with HF too high.", "smiles": "F + O[Si](O)(O)N[SiH3] >> N[SiH3] + O[Si](O)(O)F", "free_energy_at_25_C_kJ_per_mol": {"ωB97M-V": -71.6, "PBE0-D3(BJ)": -68.0, "r²SCAN-D4": -76.7, "LC-ωPBE-D3(BJ)": -66.6, "CCSD(T)": -71.5, "ωB97M-V in C-PCM": -73.3}, "energy_without_thermal_terms_by_ωB97M-V_kJ_per_mol": -62.4}, "other_saddles_or_held_points": {"about": "These are the structures' own B3LYP-D4 energies, with no thermal terms, above the reactants' complex. None is on the paths above.", "list": [{"between": ["intermediate 1", "an adduct"], "is_a_saddle": true, "energy_kJ_per_mol": 33.9, "changing_bonds_ang": ["O–H 1.27", "O–H 1.14"]}, {"between": ["the reactants' complex", "an adduct"], "is_a_saddle": true, "energy_kJ_per_mol": 61.4, "changing_bonds_ang": ["Si–F 2.38", "O–H 1.39", "F–H 1.02"]}]}, "starts_in_the_search": 9621, "series": ["Si–NHSiH₃, with NH₂ or OH on the centre, in which what changes is the number of OH groups on the centre", "Si–NHSiH₃, with OH or F on the centre, in which what changes is the number of F groups on the centre", "Si(OH)–NHSiH₃, with OH or NHSiH₃ on the centre, in which what changes is the number of NHSiH₃ groups on the centre", "Si(OH)₃ bound to N, in which what changes is the group that leaves", "Si(OH)₃ bound to SiH₃ through a bridge, in which what changes is the bridge", "Si(OH)₃–NHSiH₃ with each etchant"], "structures_ang": {"the separate cluster": ["O 0.000 -0.064 -2.437", "Si -0.489 0.270 -0.905", "O 0.130 1.678 -0.326", "O -2.114 0.338 -1.137", "N 0.019 -0.865 0.258", "Si 0.918 -0.615 1.723", "H 0.947 -0.204 -2.588", "H -0.049 2.507 -0.793", "H -2.675 0.465 -0.358", "H -0.240 -1.836 0.075", "H 2.266 -0.049 1.460", "H 1.068 -1.937 2.377", "H 0.219 0.311 2.650"], "the reactants' complex": ["O -0.710 -0.354 -0.832", "Si 0.784 -0.826 -1.341", "O 1.612 0.509 -1.816", "O 1.582 -1.605 -0.136", "N 0.577 -1.869 -2.673", "Si -0.903 -2.446 -3.368", "F -0.033 -0.219 3.137", "F 1.961 -0.047 2.034", "N -0.718 2.326 0.178", "O -1.722 -1.421 1.386", "O -1.533 2.031 2.871", "O 2.134 2.070 0.395", "H -1.105 -0.814 -0.038", "H 1.904 1.125 -1.102", "H 1.786 -1.086 0.676", "H 1.428 -2.194 -3.135", "H -1.751 -3.136 -2.363", "H -1.720 -1.350 -3.953", "H -0.546 -3.402 -4.444", "H 0.958 -0.124 2.602", "H -1.115 2.284 1.145", "H -1.163 3.076 -0.359", "H -0.862 1.408 -0.289", "H 0.305 2.487 0.244", "H -1.122 -1.062 2.078", "H -1.625 -2.384 1.439", "H -2.461 1.782 2.998", "H -1.022 1.209 3.047", "H 2.183 1.382 1.099", "H 2.900 2.649 0.521"], "saddle 1": ["O -0.261 -1.529 -0.482", "Si -1.106 -0.134 -0.145", "O -1.110 -0.362 1.526", "O -0.245 1.293 -0.176", "N -2.770 -0.074 -0.539", "Si -3.584 0.200 -2.041", "F -0.931 0.113 -2.320", "F 1.238 0.319 -3.200", "N 2.850 0.036 1.650", "O 2.477 -0.996 -0.975", "O 0.910 -1.671 2.828", "O 1.350 2.453 1.707", "H -0.361 -1.818 -1.402", "H -1.351 0.405 2.065", "H -0.161 1.705 -1.048", "H -3.387 -0.224 0.259", "H -3.278 1.510 -2.668", "H -3.391 -0.869 -3.053", "H -5.035 0.211 -1.701", "H 0.292 0.230 -2.837", "H 2.254 -0.655 2.159", "H 2.866 -0.235 0.643", "H 3.800 0.043 2.034", "H 2.411 0.978 1.745", "H 2.298 -0.447 -1.761", "H 1.580 -1.295 -0.713", "H 0.944 -2.583 2.504", "H 0.149 -1.256 2.350", "H 0.850 2.573 2.528", "H 0.701 2.080 1.062"], "intermediate 1": ["O 0.858 -0.826 -0.508", "Si -0.818 -0.766 -0.609", "O -0.728 -0.752 -2.412", "O -1.500 0.763 -0.719", "N -1.749 -2.224 -0.578", "Si -2.332 -3.076 0.804", "F -0.952 -0.703 1.166", "F -0.102 1.196 -3.594", "N 1.712 1.673 -1.486", "O 0.667 3.221 0.633", "O 2.208 -0.759 1.931", "O 0.337 1.223 2.519", "H 1.261 -0.867 0.390", "H -0.401 0.303 -3.059", "H -1.726 1.153 0.136", "H -2.004 -2.621 -1.480", "H -3.030 -4.290 0.300", "H -1.253 -3.527 1.721", "H -3.312 -2.308 1.618", "H -0.241 -1.498 -2.790", "H 1.144 1.763 -2.347", "H 2.699 1.852 -1.695", "H 1.372 2.335 -0.751", "H 1.581 0.699 -1.132", "H 0.545 2.559 1.355", "H 1.244 3.902 1.009", "H 1.721 0.008 2.303", "H 3.106 -0.433 1.767", "H -0.033 1.436 3.389", "H -0.274 0.564 2.118"], "saddle 2": ["O 0.793 -2.206 -0.238", "Si 1.234 -0.731 0.601", "O -0.104 -0.793 1.628", "O 2.694 -1.367 1.108", "N 1.107 0.110 -0.996", "Si 1.735 -0.721 -2.438", "F 1.606 0.809 1.329", "F -2.097 2.300 -0.019", "N -1.758 1.300 2.398", "O 0.392 3.223 0.507", "O -1.861 -2.116 -0.943", "O -1.337 0.475 -1.496", "H 1.107 -3.028 0.164", "H -0.650 -1.583 1.501", "H 3.228 -0.761 1.642", "H 1.467 1.067 -0.943", "H 2.944 -1.521 -2.145", "H 0.683 -1.559 -3.047", "H 2.099 0.356 -3.394", "H -1.711 1.205 -0.869", "H -1.303 1.984 3.010", "H -2.605 0.953 2.859", "H -1.995 1.748 1.468", "H -1.104 0.503 2.207", "H -0.517 2.928 0.269", "H 0.824 2.418 0.849", "H -0.904 -2.277 -0.740", "H -2.044 -2.629 -1.745", "H -0.180 0.321 -1.243", "H -1.743 -0.409 -1.285"], "intermediate 2": ["O 1.664 -0.523 -0.736", "Si 0.401 0.209 -1.522", "O -0.025 -0.221 -3.079", "O -0.567 1.226 -0.634", "N -0.824 -1.371 -1.032", "Si -2.454 -1.389 -1.796", "F 1.375 1.485 -2.052", "F 0.273 -0.495 2.822", "N 2.048 1.110 1.690", "O 1.266 -2.319 1.261", "O -1.819 0.074 1.445", "O 0.532 3.343 0.691", "H 1.486 -1.269 -0.110", "H 0.353 0.352 -3.762", "H -1.102 0.842 0.109", "H -0.916 -1.427 -0.012", "H -3.374 -2.108 -0.885", "H -2.914 -0.002 -1.984", "H -2.344 -2.111 -3.078", "H -0.319 -2.224 -1.301", "H 1.354 0.517 2.231", "H 2.903 1.258 2.232", "H 2.261 0.610 0.811", "H 1.615 2.025 1.445", "H 0.623 -3.032 1.135", "H 0.841 -1.686 1.907", "H -1.043 -0.125 2.052", "H -2.416 0.644 1.951", "H 1.011 3.937 0.096", "H 0.112 2.668 0.102"], "saddle 3": ["O 1.659 -0.520 -0.852", "Si 0.625 0.439 -1.639", "O 0.086 -0.158 -3.065", "O -0.478 1.212 -0.731", "N -1.166 -1.787 -0.934", "Si -2.631 -1.617 -1.840", "F 1.577 1.673 -2.116", "F 0.344 -0.481 2.851", "N 2.122 1.176 1.834", "O 1.290 -2.192 1.164", "O -1.657 0.217 1.399", "O 0.528 3.309 0.798", "H 1.410 -1.191 -0.154", "H 0.214 0.400 -3.847", "H -0.947 0.776 0.044", "H -1.232 -1.664 0.076", "H -3.777 -2.404 -1.300", "H -3.054 -0.195 -1.849", "H -2.377 -2.081 -3.224", "H -0.601 -2.612 -1.135", "H 1.420 0.531 2.305", "H 2.874 1.423 2.484", "H 2.519 0.694 1.020", "H 1.636 2.041 1.508", "H 0.685 -2.941 1.063", "H 0.882 -1.606 1.864", "H -0.911 -0.038 2.019", "H -2.140 0.926 1.849", "H 0.982 3.976 0.262", "H 0.118 2.693 0.149"], "the products' complex": ["O -1.676 -0.337 1.096", "Si -1.665 1.218 0.616", "O -2.533 1.462 -0.731", "O -0.156 1.828 0.512", "N 1.168 0.375 -1.330", "Si 1.198 1.114 -2.913", "F -2.369 2.061 1.789", "F -0.757 -1.811 -0.738", "N 0.588 -1.115 2.740", "O -2.353 -0.608 -2.416", "O 1.718 1.487 2.538", "O 1.337 -2.730 0.546", "H -1.341 -0.998 0.402", "H -2.545 0.726 -1.408", "H 0.419 1.358 -0.190", "H 2.087 0.150 -0.942", "H 2.153 2.246 -2.858", "H 1.614 0.191 -4.002", "H -0.165 1.610 -3.210", "H 0.579 -0.466 -1.245", "H 1.111 -0.213 2.791", "H -0.378 -0.901 2.439", "H 1.007 -1.737 2.010", "H 0.587 -1.581 3.652", "H -3.175 -1.112 -2.510", "H -1.758 -1.174 -1.853", "H 1.573 2.086 3.286", "H 1.039 1.738 1.871", "H 0.568 -2.423 -0.005", "H 2.125 -2.445 0.060"], "saddle 4": ["O 1.455 2.338 -1.422", "Si 1.236 1.030 -0.466", "O 0.824 1.303 1.065", "O 0.828 -0.399 -1.124", "N 3.059 0.657 -0.222", "Si 3.494 -0.361 1.241", "F -0.798 -0.052 2.373", "F -1.016 1.733 -1.098", "N -2.713 0.758 0.690", "O -0.507 -2.160 0.822", "O -2.827 -1.884 -0.584", "O -1.445 -0.410 -2.507", "H 0.588 2.694 -1.692", "H 0.153 0.744 1.598", "H 0.004 -0.478 -1.688", "H 3.423 0.214 -1.078", "H 3.503 0.554 2.394", "H 2.471 -1.415 1.343", "H 4.833 -0.916 0.963", "H -2.081 0.467 1.478", "H -2.111 1.244 -0.030", "H 3.569 1.551 -0.164", "H -3.114 -0.093 0.267", "H -3.459 1.373 1.024", "H -0.622 -1.427 1.483", "H 0.077 -1.760 0.151", "H -3.302 -2.713 -0.742", "H -2.023 -2.118 -0.049", "H -1.477 0.492 -2.095", "H -2.021 -0.965 -1.933"]}, "run_times": ["search by a learned potential (OrbMol-v2) plus a model of solvation (30 atoms): 829 s on 32 vCPUs (AMD EPYC).", "convergence of saddles, with the descents to their ends, by B3LYP-D4 in C-PCM water, in PySCF, 6 runs (30 atoms): 538 to 722 s each on 8 vCPUs (AMD EPYC, Intel Xeon).", "relaxation of the lowest candidates by B3LYP-D4 in C-PCM water, in PySCF, 4 runs (30 atoms): 405 to 534 s each on 8 vCPUs (AMD EPYC, Intel Xeon).", "vibrations by B3LYP-D4 in C-PCM water, in PySCF, 8 runs (30 atoms): 572 to 860 s each on 32 vCPUs (AMD EPYC, Intel Xeon).", "search by a learned potential (OrbMol-v2) plus a model of solvation, 2 runs (13 to 17 atoms): 157 to 483 s each on 16 vCPUs (AMD EPYC).", "relaxation of the lowest candidates by B3LYP-D4 in C-PCM water, in PySCF, 5 runs (2 to 17 atoms): 12 to 172 s each on 4 vCPUs (AMD EPYC).", "vibrations by B3LYP-D4 in C-PCM water, in PySCF, 4 runs (2 to 13 atoms): 7 to 272 s each on 4 vCPUs (AMD EPYC).", "vibrations by B3LYP-D4 in C-PCM water, in PySCF (17 atoms): 161 s on 16 vCPUs (AMD EPYC).", "search by a learned potential (OrbMol-v2) plus a model of solvation, 3 runs (2 to 8 atoms): 11 to 142 s each on 4 vCPUs (AMD EPYC).", "def2-TZVPD single points in PySCF, in four functionals in SMD water, and in ωB97M-V also in C-PCM and a vacuum, 8 runs (30 atoms): 519 to 628 s each on 8 vCPUs (AMD EPYC).", "def2-TZVPD single points in PySCF, in four functionals in SMD water, and in ωB97M-V also in C-PCM and a vacuum, 5 runs (2 to 17 atoms): 11 to 171 s each on 4 vCPUs (AMD EPYC)."]}